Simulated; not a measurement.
{"formula": "MoO(PO4)", "space_group": "Fdd2", "property": "a calculation that gave no result", "of": {"calculation": "magnetocrystalline anisotropy", "settings": {"functional": "r2SCAN", "self-consistent": false}}, "method": {"name": "magnetocrystalline anisotropy, for the crystal as relaxed in r²SCAN+U (U = 2.7 eV on Mo)", "program": "dft"}, "notes": ["The remaining notes are on the crystal's structure and ground state.", "The gap in r²SCAN+U may be too narrow, but a U on Mo or W can also open a gap in a crystal that is really a metal.", "r²SCAN+U can choose the wrong magnetic order, or give one to a crystal that really has none.", "A U can give moments to a compound with one d electron that really has none, as it does the metal SrVO₃, and VO₂, whose ions really pair."], "caution": "The crystal's structure or ground state is in some doubt; see the notes after the results.", "structure": {"cell": {"a": 12.292, "b": 16.302, "c": 7.064}, "sites": [["Mo", "16b", 0.108, 0.1167, 0], ["P", "16b", 0.0006, 0.285, 0.8902], ["O", "16b", 0.0034, 0.4211, 0.3841], ["O", "16b", 0.0183, 0.1589, 0.2199], ["O", "16b", 0.0225, 0.3378, 0.0655], ["O", "16b", 0.0991, 0.2267, 0.8687], ["O", "16b", 0.1023, 0.2698, 0.4103]], "relaxed_in": "r²SCAN+U (U = 2.7 eV on Mo)", "starting_structure": "a calculated one from the Alexandria database"}, "ground_state": {"method": "r²SCAN+U", "program": "dft", "energy_above_hull_meV_per_atom": 80, "magnetic_order": "antiferromagnetic"}, "notes_on_the_results": {"notes": ["The anisotropy is not settled, since the spins' response to spin–orbit coupling could not be solved in second variation. Self-consistent runs, which don't need that response, weren't made.", "The remaining notes are on the crystal's structure and ground state.", "The crystal lies 80 meV per atom above another structure of this formula, one from the Materials Project in space group P4/n.", "In rougher runs, whose k-points may differ, another magnetic order lies only 1.8 meV per Mo above the one that is given, and has a gap in r²SCAN+U that is about 0.4 eV narrower."]}, "run_times": {"this_calculation": ["r²SCAN single point with force-theorem magnetic anisotropy, stopped by an error (28 atoms, 45 k-points, spin-polarised): 56 s on 16 vCPUs (AMD EPYC).", "r²SCAN single point, 2 runs (28 atoms, spin-polarised): 46 s (45 k-points) and 63 s (4×4×4 k-mesh) on 16 vCPUs (Intel Xeon).", "pymatgen, Ewald sums of magnetic dipoles: 1 s on 4 vCPUs (AMD EPYC).", "Together these used 44 vCPU-minutes."]}}